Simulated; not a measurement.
{"material": "Ccce AuSn₄(010) on Pm-3m LaCd(111)", "family": "joints between two conductors", "design": {"substrate": "LaCd", "film": "AuSn4", "fit": 1}, "method": "One abrupt interface between two stoichiometric slabs in vacuum, at 0 K, with the film strained to the substrate. Indices are on the axes of each space group's standard setting. Each crystal was relaxed beforehand in r²SCAN+rVV10 in VASP. The learned potential PET-MAD ranked its faces and endings, and with D3 chose the arrangement, and but for magnetic metals and some other magnets set the film's thinning and inner displacements and each slab's far face, which DFT holds as they are. r²SCAN+rVV10 in our DFT code (PAW, 480 eV, dipole correction) relaxed up to 6 Å on each side of the interface, and the same atoms of each slab alone, for up to three pairs of endings. The values are those of the pair with the highest work of separation less the cost of its two cuts, which is the potential's less what the bare slabs gain in DFT.", "check_against_measurements": {"summary": "The works were compared with published values for 30 pairs. The 6 pairs of solid elements, whose values rest on estimated surface energies, were 0.27 J/m² off (root mean square), but the 24 of a metal on a carbide, nitride or boride, mostly measured as liquid drops and then raised by 28% (the median by which the solid metals' calculated surface energies exceed their liquids' measured surface tensions), were 1.3 J/m² too high on average, and their differences hardly beat predicting none (1.15 against 1.26 J/m²). The work functions of 41 faces, nearly all of elements, were 0.31 eV off, and 0.11 eV too low on average. Works between other compounds, and the distance, are unchecked. About a fifth of the library was added after this comparison: most of its magnets, ordered alloys and semimetals, every crystal of over 24 atoms, and those with Pr, Nd or a noble gas.", "properties": {"work of separation": {"bar": "missed, with an error in a change of 1.18 J/m², against a bar of 0.45 and 1.44 for predicting no change", "least_change_taken_as_resolved": "1.45 J/m²"}, "contact potential": {"bar": "missed, with an error in a change of 0.41 eV, against a bar of 0.30 and 0.82 for predicting no change", "least_change_taken_as_resolved": "0.45 eV"}}}, "warnings": ["Nothing tests how far the two crystals would react in time, or whether this interface could be grown. Other faces, endings or oxygen contents can give very different values."], "caution": "Some of these results are doubtful; see the notes after them.", "substrate": {"formula": "LaCd", "space_group": "Pm-3m", "lattice_lengths_A": [3.905, 3.905, 3.905], "face": "(111)", "cells_in_the_ending": 1, "outer_planes_before_relaxing": "La, Cd at 1.1 Å, La at 2.3 Å", "on_the_relaxed_bare_face": "each element's outermost atom lies at a depth of 0.0 Å for La and 0.9 Å for Cd", "bare_work_function_eV": 2.5}, "film": {"formula": "AuSn4", "space_group": "Ccce", "lattice_lengths_A": [6.533, 11.803, 6.516], "face": "(010)", "cells_in_the_ending": 1, "outer_planes_before_relaxing": "Au, Sn₄ at 1.5 Å (the cut goes through a plane of Au₂, and leaves it partly filled, with Au)", "on_the_relaxed_bare_face": "each element's outermost atom lies at a depth of 0.0 Å for Au and 0.4 Å for Sn", "note": "The lattice lengths are the unstrained crystal's, and the bare levels the strained film's.", "bare_work_function_eV": 4.43}, "fit": "3 cells of AuSn₄(010) on 5 of LaCd(111), with [101] along [1-21], in 132.1 Å² and 120 atoms; the film is strained by +3.7% and −0.2% in the plane and −2.0% along its normal", "values": {"work_of_separation_J_per_m2": 1.94, "shortest_distance_across_A": 2.83, "contact_potential_eV": 1.93}, "standard_errors": {}, "definitions": {"work_of_separation_J_per_m2": "The energy to part the interface into two relaxed slabs, with the film still strained.", "shortest_distance_across_A": "The shortest distance between an atom of the substrate and one of the film.", "contact_potential_eV": "The film's work function less the substrate's, on the bare faces that join."}, "search": ["the learned potential PET-MAD, with D3's dispersion, relaxed 32 placings of 2 pairs of endings, and has a work of separation of 2.04 J/m² for this one", "LaCd ends, before relaxing and in one cell of its face, in La, Cd at 1.1 Å, La at 2.3 Å", "AuSn₄ ends, before relaxing and in one cell of its face, in Au, Sn₄ at 1.5 Å (the cut goes through a plane of Au₂, and leaves it partly filled, with Au)"], "other_endings": ["in the same DFT with LaCd ending in Cd, La at 1.1 Å, Cd at 2.3 Å, which ranks 0.34 J/m² behind: contact potential +0.87 eV and work of separation 1.61 J/m², with a bare work function of 3.56 eV for LaCd and Au–Cd nearest across (its joined cell's furthest atom, of Au, moved 1.53 Å; less sure, for a rearranged joined cell)"], "bonding": "shortest distance across 2.83 Å (Au–Cd, the film's atom first); contacts within 1.17 times their covalent radii and 0.7 Å of both atoms' shortest: Au–Cd 2.3 per nm² at 2.83–3.22 Å, Au–La 6.8 per nm² at 3.02–3.46 Å, Sn–Cd 2.3 per nm² at 3.03–3.23 Å, Sn–La 20.4 per nm² at 3.05–3.75 Å", "structure": {"cell_A": [[0.0, 9.566, 0.0], [-13.807, -4.783, 0.0], [0.0, 0.0, 38.4]], "symbols": "Cd La Cd La Cd La Cd La Cd La Cd La Cd La Cd La Cd La Cd La Cd La Cd La Cd La Cd La Cd La Cd La Cd La Cd La Cd La Cd La Cd La Cd La Cd La Cd La Cd La Cd La Cd La Cd La Cd La Cd La Au Sn Sn Sn Sn Sn Sn Sn Sn Au Au Sn Sn Sn Sn Sn Sn Sn Sn Au Au Sn Sn Sn Sn Sn Sn Sn Sn Au Au Sn Sn Sn Sn Sn Sn Sn Sn Au Au Sn Sn Sn Sn Sn Sn Sn Sn Au Au Sn Sn Sn Sn Sn Sn Sn Sn Au", "substrate_atoms": 60, "positions_from_the_learned_potential_A": [[-11.04, 3.18, 7.44], [-8.29, 1.59, 8.32], [-11.05, -0.0, 9.22], [-11.05, 3.19, 10.58], [-8.29, 1.6, 11.63], [-11.05, -0.0, 12.74], [-11.05, 3.19, 13.87], [-8.21, 1.68, 15.09], [-11.06, -0.05, 16.09], [-10.91, 3.16, 17.06], [-8.51, 1.6, 18.64], [-11.43, -0.24, 19.52], [-5.52, 3.18, 7.44], [-2.76, 1.59, 8.32], [-5.53, -0.0, 9.22], [-5.53, 3.19, 10.58], [-2.77, 1.6, 11.63], [-5.52, -0.0, 12.74], [-5.52, 3.19, 13.87], [-2.8, 1.71, 15.11], [-5.47, 0.16, 16.18], [-5.62, 3.07, 18.02], [-2.74, 1.42, 18.56], [-5.69, -0.38, 19.71], [-8.28, -1.6, 7.44], [-5.52, 6.37, 8.32], [-8.29, 4.78, 9.22], [-8.29, -1.6, 10.58], [-5.53, 6.38, 11.63], [-8.28, 4.78, 12.74], [-8.28, -1.59, 13.87], [-5.52, 6.3, 14.96], [-8.17, 4.86, 16.31], [-8.19, -1.43, 17.14], [-5.35, 6.25, 18.16], [-8.5, 5.33, 19.81], [-13.8, -1.6, 7.44], [-11.05, -3.2, 8.32], [-0.0, 9.56, 9.22], [-0.01, 3.19, 10.58], [-11.05, -3.19, 11.63], [-13.81, 4.78, 12.74], [0.0, 3.19, 13.87], [-11.02, -3.21, 14.88], [-13.76, 4.66, 16.08], [-0.16, 3.14, 16.98], [-10.97, -3.08, 17.96], [-13.48, -4.46, 19.42], [-2.76, 7.97, 7.44], [-0.0, 6.37, 8.32], [-2.76, 4.78, 9.22], [-2.77, 7.97, 10.58], [-0.0, 6.38, 11.63], [-2.76, 4.78, 12.74], [-2.76, 7.97, 13.87], [-0.06, 6.29, 14.91], [-2.98, 4.77, 16.5], [-2.78, 8.01, 17.08], [-0.02, 6.49, 18.07], [-2.2, 4.62, 20.01], [-13.27, -2.74, 30.96], [-13.28, 4.17, 30.6], [-13.27, -0.09, 30.6], [-1.43, 6.82, 30.64], [-11.31, 2.04, 30.64], [-13.28, -4.29, 27.8], [-13.26, -1.18, 27.81], [-0.98, 6.85, 27.74], [-11.75, 2.05, 27.74], [-10.97, -0.34, 26.25], [-1.76, 4.44, 26.3], [-2.47, 7.04, 24.33], [-10.05, 2.1, 24.73], [-13.25, 3.45, 24.99], [-13.3, 0.45, 24.81], [-2.4, 7.97, 20.24], [-10.98, 2.9, 20.25], [-13.23, 4.5, 22.38], [-13.4, -0.52, 22.07], [-13.67, 2.08, 20.89], [-8.67, 2.04, 30.96], [-8.67, -0.62, 30.6], [-8.67, 4.7, 30.6], [-10.64, -2.74, 30.64], [-6.7, 6.83, 30.64], [-8.68, 0.5, 27.8], [-8.66, 3.61, 27.81], [-10.18, -2.72, 27.74], [-7.15, 6.83, 27.74], [-6.37, 4.44, 26.25], [-10.97, 4.44, 26.3], [-11.71, -2.71, 24.67], [-5.46, 6.9, 24.86], [-8.62, -0.95, 24.65], [-8.65, 5.5, 24.96], [-11.17, -2.79, 21.69], [-6.68, 7.2, 22.22], [-9.57, 0.66, 22.1], [-9.43, 4.04, 22.52], [-8.6, -1.23, 20.29], [-4.07, 6.82, 30.96], [-4.07, 4.17, 30.6], [-4.06, -0.09, 30.6], [-6.04, 2.04, 30.64], [-2.1, 2.04, 30.64], [-4.08, 5.28, 27.8], [-4.06, -1.18, 27.81], [-5.58, 2.06, 27.74], [-2.54, 2.05, 27.74], [-1.77, -0.34, 26.25], [-6.37, -0.34, 26.3], [-6.98, 2.18, 24.52], [-0.99, 2.08, 24.75], [-3.99, 4.02, 24.49], [-4.07, 0.81, 24.93], [-7.06, 2.48, 21.23], [-1.59, 1.91, 21.84], [-5.28, 5.0, 20.9], [-4.11, -0.59, 22.42], [-4.26, 2.16, 20.98]], "relaxed_positions_A": [[-11.04, 3.18, 7.44], [-8.29, 1.59, 8.32], [-11.05, -0.0, 9.22], [-11.05, 3.19, 10.58], [-8.29, 1.6, 11.63], [-11.05, 0.0, 12.74], [-11.05, 3.19, 13.87], [-8.23, 1.65, 15.12], [-11.1, -0.07, 16.14], [-10.94, 3.14, 17.11], [-8.55, 1.57, 18.7], [-11.41, -0.34, 19.61], [-5.52, 3.18, 7.44], [-2.76, 1.59, 8.32], [-5.53, -0.0, 9.22], [-5.53, 3.19, 10.58], [-2.77, 1.6, 11.63], [-5.52, 0.0, 12.74], [-5.52, 3.19, 13.87], [-2.75, 1.7, 15.15], [-5.43, 0.11, 16.15], [-5.7, 3.07, 17.99], [-2.83, 1.46, 18.54], [-5.73, -0.32, 19.68], [-8.28, -1.6, 7.44], [-5.52, 6.37, 8.32], [-8.29, 4.78, 9.22], [-8.29, -1.6, 10.58], [-5.53, 6.38, 11.63], [-8.28, 4.78, 12.74], [-8.28, -1.59, 13.87], [-5.52, 6.35, 15.0], [-8.19, 4.84, 16.32], [-8.19, -1.47, 17.17], [-5.34, 6.24, 18.21], [-8.5, 5.31, 19.85], [-13.8, -1.6, 7.44], [-11.05, -3.2, 8.32], [-0.0, 9.56, 9.22], [-0.01, 3.19, 10.58], [-11.05, -3.19, 11.63], [-13.81, 4.78, 12.74], [0.0, 3.19, 13.87], [-11.0, -3.2, 14.89], [-13.71, 4.68, 16.07], [-0.17, 3.16, 17.03], [-11.02, -3.15, 17.99], [-13.6, -4.47, 19.42], [-2.76, 7.97, 7.44], [-0.0, 6.37, 8.32], [-2.76, 4.78, 9.22], [-2.77, 7.97, 10.58], [-0.0, 6.38, 11.63], [-2.76, 4.78, 12.74], [-2.76, 7.97, 13.87], [-0.08, 6.3, 14.95], [-3.05, 4.75, 16.53], [-2.73, 7.99, 17.14], [0.05, 6.46, 18.14], [-2.27, 4.57, 20.0], [-13.26, -2.72, 31.0], [-13.26, 4.19, 30.63], [-13.26, -0.07, 30.63], [-1.42, 6.84, 30.68], [-11.29, 2.07, 30.67], [-13.27, -4.27, 27.84], [-13.25, -1.15, 27.84], [-0.97, 6.87, 27.78], [-11.74, 2.07, 27.77], [-10.96, -0.32, 26.29], [-1.75, 4.47, 26.33], [-2.44, 7.12, 24.32], [-9.98, 2.11, 24.83], [-13.25, 3.49, 25.01], [-13.3, 0.49, 24.84], [-2.45, 7.91, 20.31], [-11.08, 2.84, 20.25], [-13.28, 4.55, 22.4], [-13.44, -0.54, 22.11], [-13.72, 2.07, 20.94], [-8.66, 2.06, 31.0], [-8.66, -0.6, 30.63], [-8.65, 4.72, 30.63], [-10.63, -2.72, 30.68], [-6.69, 6.85, 30.67], [-8.67, 0.52, 27.84], [-8.65, 3.63, 27.84], [-10.17, -2.7, 27.78], [-7.14, 6.85, 27.77], [-6.36, 4.46, 26.29], [-10.96, 4.47, 26.33], [-11.69, -2.67, 24.73], [-5.42, 6.9, 24.89], [-8.59, -1.0, 24.69], [-8.62, 5.45, 24.94], [-11.16, -2.88, 21.78], [-6.69, 7.28, 22.25], [-9.46, 0.66, 22.14], [-9.59, 3.99, 22.53], [-8.57, -1.26, 20.24], [-4.06, 6.84, 31.0], [-4.06, 4.19, 30.63], [-4.05, -0.07, 30.63], [-6.02, 2.06, 30.68], [-2.09, 2.07, 30.67], [-4.06, 5.3, 27.84], [-4.05, -1.15, 27.84], [-5.57, 2.08, 27.78], [-2.53, 2.07, 27.77], [-1.75, -0.32, 26.29], [-6.36, -0.32, 26.33], [-6.95, 2.19, 24.56], [-0.94, 2.1, 24.84], [-3.97, 3.93, 24.57], [-4.06, 0.76, 24.97], [-7.08, 2.51, 21.27], [-1.63, 1.94, 21.95], [-5.3, 4.99, 20.97], [-4.14, -0.56, 22.4], [-4.27, 2.11, 20.99]], "largest_force_eV_per_A": 0.024}, "notes_on_the_results": {"warnings": ["The joined cell has rearranged, moving an atom of Sn in AuSn₄ by 2.4 Å, and another search could end elsewhere.", "In the joined cell, through much of the slab of AuSn₄, some distances between neighbours have changed by about 0.4 Å beyond any strain, so it may no longer have the structure that is named."]}, "run_times": ["structure search with the learned potential PET-MAD and D3 (120 atoms): 293 s on 16 vCPUs (Intel Xeon).", "r²SCAN+rVV10 relaxation of a slab in our DFT code, 5 runs (60 to 120 atoms): 92 to 940 s each on 16 vCPUs (Intel Xeon).", "r²SCAN+rVV10 single point of a slab in our DFT code, 5 runs (60 to 120 atoms): 118 to 513 s each on 16 vCPUs (Intel Xeon)."]}